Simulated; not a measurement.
{"formula": "CsYBeTe3", "space_group": "Cmcm", "property": "effective masses", "method": {"name": "r²SCAN+rVV10 without spin–orbit coupling or phonons, as the bare bands' conductivity masses, averaged over each edge's carriers at 300 K", "program": "The DFT code and BoltzTraP2 26.3.1", "known_error": "In our tests against HSE06 with spin–orbit coupling, r²SCAN's mean masses were 8% off for the electrons of 12 semiconductors and 13% off for the holes of nine, which were mostly too light."}, "notes": ["A carrier's mass is the harmonic mean over directions.", "The distance to the next band is the least at one k-point, among the states within 0.1 eV of the edge.", "Spin–orbit coupling on its heavy atoms can change the masses markedly.", "Coordinates of k are in the reciprocal axes of the conventional cell.", "The remaining notes are on the crystal's structure and ground state.", "The gap in r²SCAN+rVV10 is typically 20 to 30% too narrow, by our tests.", "With spin–orbit coupling a gap in r²SCAN+rVV10 is usually too narrow, so it needn't be nearer the real one than the gap without."], "values": {"electron_mass_mₑ": 0.54, "electron_masses_by_direction_mₑ": {"along a": 0.24, "along c": 1.2, "along b": 1.7}, "electron_density_of_states_mass_mₑ": 0.73, "effective_density_of_conduction_states_at_300_K_per_cm3": 1.6e+19, "conduction_bottom_at": "zone-boundary point k = (0, 1, 0)", "distance_to_the_next_conduction_band_eV": 0.25, "hole_mass_mₑ": 0.46, "hole_masses_by_direction_mₑ": {"along a": 0.18, "along c": 1.6, "along b": 2.9}, "hole_density_of_states_mass_mₑ": 0.83, "effective_density_of_valence_states_at_300_K_per_cm3": 1.9e+19, "valence_top_at": "Γ", "distance_to_the_next_valence_band_eV": 0.09}, "structure": {"cell": {"a": 4.289, "b": 16.771, "c": 11.559}, "sites": [["Cs", "4c", 0, 0.2613, 0.25], ["Y", "4a", 0, 0, 0], ["Be", "4c", 0, 0.5406, 0.25], ["Te", "4c", 0, 0.9483, 0.25], ["Te", "8f", 0, 0.3796, 0.5707]], "relaxed_in": "r²SCAN+rVV10", "starting_structure": "a calculated one, made by putting other elements into a structure from the Materials Project or the Crystallography Open Database and relaxing it with the learned potential PET-OMat"}, "ground_state": {"method": "r²SCAN+rVV10", "program": "dft", "energy_above_hull_meV_per_atom": 24, "magnetic_order": "none"}, "run_times": {"this_property": ["r²SCAN+rVV10 single point with band energies, 6 runs (12 atoms, 24 k-points): from 8 s (bands at 34 k-points) to 32 s (bands at 250 k-points) on 16 vCPUs, summing to 2.1 min.", "BoltzTraP2, band interpolation and Boltzmann transport (12 atoms, 5 bands, 621 irreducible k-points): 10 s on 4 vCPUs (Intel Xeon).", "Together these used 34 vCPU-minutes."]}}